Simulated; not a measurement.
{"formula": "KMnSbSe3", "space_group": "P2_1/m", "property": "magnetic ordering temperature, exchange couplings and magnons", "method": {"name": "r²SCAN linear response, with a classical Monte Carlo", "program": "The DFT code and UppASD 6.0.2", "known_error": "On insulators it came within a fifth of the measured ordering temperature for 10 of 16 in our first test, but within a quarter for only 3 of 11 in a second, where it gave 0.5 to 5 times the measured one."}, "notes": ["The spins are turned slightly, with all the electrons free to relax, and the energy is mapped on E = −Σ J e·e over pairs of unit vectors, so a positive J favours parallel spins.", "The response is on a k-mesh of 30 points, with 252 empty bands and a smearing of 0.05 eV.", "The Curie–Weiss temperature is much rougher than an ordering temperature, and can have the wrong sign where couplings compete.", "A coupling's neighbours are the number of such pairs that an atom of its first site has, on average.", "With the same couplings, quantum spins S would have mean-field and Curie–Weiss temperatures (S + 1)/S times as large as these classical ones.", "For Cr, Mn, Fe and Ni, r²SCAN's couplings are about 1.1 to 1.7 times too strong (judging by Alaei et al., arXiv:2504.15764). Classical spins order too low, which partly hides that in the temperature.", "The values leave out spin–orbit coupling.", "The remaining notes are on the crystal's structure and ground state.", "Without a U, the gap in r²SCAN+rVV10 of a compound with moments on an open d shell can be several times too narrow.", "r²SCAN+rVV10 can choose the wrong magnetic order, or give one to a crystal that really has none."], "structure": {"cell": {"a": 9.173, "b": 4.139, "c": 9.617, "beta": 103.37}, "sites": [["K", "2e", 0.1795, 0.25, 0.2221], ["Mn", "2e", 0.0845, 0.25, 0.5977], ["Sb", "2e", 0.6585, 0.25, 0.1334], ["Se", "2e", 0.1283, 0.25, 0.8675], ["Se", "2e", 0.5688, 0.25, 0.8554], ["Se", "2e", 0.8076, 0.25, 0.4939]], "relaxed_in": "r²SCAN+rVV10", "starting_structure": "a calculated one from the Alexandria database"}, "values": {"neel_temperature_K": null, "mean_field_temperature_K": null, "curie_weiss_temperature_K": -1040, "model_keeps_the_order": true, "magnon_bandwidth_meV": null, "mean_spins_with_what_they_induce_μB": {"Mn": 4.8}, "chief_couplings": [{"pair": "Mn–Mn", "distance_Å": 2.98, "neighbours": 2, "spins": "opposed", "J_meV": -109.8}, {"pair": "Mn–Mn", "distance_Å": 4.14, "neighbours": 2, "spins": "parallel", "J_meV": -24.1}, {"pair": "Mn–Mn", "distance_Å": 8.28, "neighbours": 2, "spins": "parallel", "J_meV": 0.09}, {"pair": "Mn–Mn", "distance_Å": 9.75, "neighbours": 2, "spins": "parallel", "J_meV": 0.08}]}, "ground_state": {"method": "r²SCAN+rVV10", "program": "dft", "energy_above_hull_meV_per_atom": 16, "magnetic_order": "antiferromagnetic"}, "notes_on_the_results": {"notes": ["In this calculation it is an insulator.", "All of one atom's couplings add up to: Mn +172 meV. In such a sum each counts as positive where it favours this order. The model fades them out between 7 and 14 Å, and each sum is of the faded ones, though the chief couplings are given whole. In the model, parallel spins lie 220 meV per spin above this order, with the structure held.", "In the model this order is stable against every small turn, so no spiral, canting or other order lies lower.", "In a classical Monte Carlo (UppASD) it is disordered even at a twenty-fifth of the 664 K of mean field, so no ordering temperature or magnons are given. Its couplings of over a twentieth of the strongest join the spins only into chains."]}, "run_times": {"this_property": ["r²SCAN single point (24 atoms, 24 k-points, spin-polarised, light settings): 14 s on 16 vCPUs (Intel Xeon).", "r²SCAN single point with exchange couplings (24 atoms, 30 k-points, spin-polarised): 4.3 min on 32 vCPUs (Intel Xeon).", "UppASD, classical Heisenberg Monte Carlo temperature scan with the model's ground state and spin waves (4 spins and 128 couplings per cell, supercells of some thousands of spins): 6 s on 16 vCPUs (AMD EPYC).", "Together these used 2.4 vCPU-hours."]}}